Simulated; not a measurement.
{"material": "amorphous Dy₀.₆Si₀.₄O₁.₇ on SiGe₃", "family": "amorphous insulators on silicon, germanium and other cubic channels", "design": {"channel": "SiGe3", "host": "Dy", "guest": "Si", "share": 0.4, "nitrogen": 0}, "what": "one cell of amorphous Dy₀.₆Si₀.₄O₁.₇", "formula": "Dy24O68Si16", "method": "Quenched from the melt with the learned potential PET-MAD, which also gave the vibrations, and relaxed with its cell in r²SCAN (our DFT code). The gap with vibrations is from one snapshot, so its difference from the gap at rest is noisy. A gap is at Γ. It passes over one filled level for every 20 anions, and up to as many empty ones that are spread over fewer than ten atoms. The optical permittivity is from r²SCAN in VASP.", "check_against_measurements": {"summary": "This method failed its check, against internal photoemission from one group on 12 channels and photoemission from seven groups on silicon. Between channels, a change in the insulator's conduction edge over the channel's valence edge was 0.68 eV off (root mean square), where 0.5 was allowed and predicting no change gives 0.70. A change of insulator was 0.69 eV off for electrons, against 0.64, and 0.87 for holes, against 0.92. Without silica, both were about twice as far off as predicting no change. Against internal photoemission, the conduction edges of insulators other than silica lay 0.5 eV too low on silicon, on average, and 0.5 eV too high on germanium. Barriers for holes were 0.7 eV too high on average, and Al₂O₃'s and HfO₂'s on silicon 0.9 to 2.3 eV too high. Nine of the alloy channels weren't compared, SiGe among them. The channel's gap, which the barrier for electrons subtracts, is unchecked, as are the density, the permittivity and the bonds.", "properties": {}}, "known_limit": "Where our DFT code holds a lanthanide's 4f shell in the core, it uses pslibrary's PAW files with an added f projector. That projector was set by agreement with VASP, so a repeat in VASP isn't wholly independent.", "caveats": ["The learned potential treated Dy as Y. DFT has Dy with its 4f shell in the core, so the edges leave out any 4f levels.", "By our own rule, a cell is partly crystallised if its cations' strongest Bragg peak is over half a perfect crystal's. Glassy ones have 0.15 to 0.4 of it, and some lie between.", "The hybrid's gaps of these glasses can miss those of real films by about 2 eV either way. Silica's is 9.9 eV against a measured 8.9 (Afanas'ev and Stesmans, 2000)."], "quench_ps": 13.8, "partly_crystallised": false, "density_g_cm3": 6.144, "optical_permittivity_zz": 3.214, "gap_ev": {"r2scan": 4.754, "hse06": 5.785, "dielectric_dependent_pbe0": 7.103, "dielectric_dependent_pbe0_with_vibrations": 6.899}, "cations": {"Dy": {"anions_around": 6.833, "median_bond_angstrom": 2.329}, "Si": {"anions_around": 4.062, "median_bond_angstrom": 1.631}}, "largest_force_left_ev_angstrom": 0.034, "structure_from_learned_potential": {"lattice_angstrom": [[11.403, 0.0, 0.0], [0.0, 11.403, 0.0], [0.0, 0.0, 11.403]], "sites_fractional": [["Si", 0.6655, 0.1048, 0.1759], ["Dy", 0.018, 0.2631, 0.1891], ["Si", 0.2861, 0.397, 0.1121], ["O", 0.9784, 0.6866, 0.9955], ["Dy", 0.0223, 0.8695, 0.5503], ["O", 0.3919, 0.3538, 0.6731], ["Dy", 0.5059, 0.5861, 0.2962], ["Si", 0.1697, 0.0169, 0.339], ["O", 0.6324, 0.328, 0.6739], ["O", 0.1558, 0.5199, 0.4079], ["O", 0.8573, 0.6377, 0.3766], ["Si", 0.6063, 0.6874, 0.0707], ["O", 0.4078, 0.3281, 0.0845], ["O", 0.749, 0.7869, 0.7679], ["O", 0.6442, 0.9337, 0.3867], ["O", 0.8774, 0.3077, 0.5931], ["Si", 0.1805, 0.651, 0.6765], ["O", 0.9545, 0.0306, 0.6481], ["Dy", 0.4597, 0.2465, 0.276], ["Si", 0.2819, 0.4678, 0.3703], ["Dy", 0.2162, 0.0242, 0.07], ["Dy", 0.6746, 0.2823, 0.4754], ["O", 0.2529, 0.2785, 0.8606], ["O", 0.525, 0.7567, 0.7367], ["Si", 0.3518, 0.1789, 0.8439], ["O", 0.1103, 0.6645, 0.1886], ["O", 0.3567, 0.0949, 0.9572], ["Dy", 0.5708, 0.4263, 0.0457], ["Dy", 0.0424, 0.4327, 0.5654], ["O", 0.1899, 0.9133, 0.6364], ["O", 0.3074, 0.4889, 0.2274], ["O", 0.2547, 0.4937, 0.0129], ["O", 0.5944, 0.7745, 0.9582], ["O", 0.7397, 0.6714, 0.5877], ["O", 0.1564, 0.7011, 0.8037], ["Si", 0.7459, 0.6017, 0.4601], ["O", 0.7574, 0.9968, 0.1833], ["Dy", 0.3072, 0.4715, 0.8281], ["O", 0.2946, 0.0266, 0.2662], ["Dy", 0.8087, 0.3902, 0.7436], ["Si", 0.3835, 0.7457, 0.7758], ["O", 0.7909, 0.1268, 0.4546], ["O", 0.7054, 0.4695, 0.4549], ["O", 0.8904, 0.9444, 0.9192], ["O", 0.86, 0.1961, 0.0902], ["Si", 0.5126, 0.3359, 0.7472], ["Dy", 0.0611, 0.2175, 0.8381], ["O", 0.6137, 0.9535, 0.8335], ["O", 0.1178, 0.264, 0.629], ["O", 0.6567, 0.1492, 0.0317], ["O", 0.0676, 0.1359, 0.0156], ["Dy", 0.5055, 0.985, 0.9904], ["O", 0.3241, 0.6901, 0.6564], ["O", 0.7389, 0.3613, 0.9672], ["O", 0.5508, 0.4142, 0.243], ["O", 0.6969, 0.9667, 0.5973], ["O", 0.3734, 0.8792, 0.0773], ["O", 0.1653, 0.1064, 0.4494], ["O", 0.3699, 0.6611, 0.8854], ["O", 0.119, 0.6952, 0.5576], ["O", 0.8614, 0.9069, 0.4359], ["Dy", 0.8005, 0.0051, 0.763], ["O", 0.0705, 0.0584, 0.2405], ["O", 0.3126, 0.0979, 0.7263], ["Dy", 0.2747, 0.7352, 0.4411], ["Dy", 0.5868, 0.8128, 0.5471], ["Dy", 0.999, 0.5307, 0.2953], ["O", 0.7088, 0.5911, 0.0656], ["O", 0.3764, 0.5541, 0.4335], ["O", 0.998, 0.342, 0.3742], ["O", 0.1108, 0.8577, 0.056], ["O", 0.1815, 0.5093, 0.6827], ["O", 0.1544, 0.9891, 0.8539], ["Dy", 0.0305, 0.8286, 0.8609], ["Si", 0.7742, 0.2235, 0.981], ["Dy", 0.8853, 0.5154, 0.9825], ["Si", 0.2473, 0.9678, 0.7495], ["O", 0.6594, 0.209, 0.2689], ["O", 0.6062, 0.7739, 0.1836], ["O", 0.5053, 0.4353, 0.8512], ["O", 0.4886, 0.6063, 0.0885], ["O", 0.6409, 0.6859, 0.4007], ["O", 0.9251, 0.8174, 0.1791], ["O", 0.354, 0.8833, 0.8006], ["O", 0.1955, 0.3, 0.1534], ["O", 0.4262, 0.8447, 0.4616], ["Dy", 0.3065, 0.2223, 0.5501], ["Dy", 0.9821, 0.1718, 0.5145], ["Dy", 0.7705, 0.812, 0.2863], ["Si", 0.6267, 0.8128, 0.825], ["O", 0.9065, 0.5443, 0.6347], ["O", 0.4924, 0.2138, 0.4608], ["O", 0.7995, 0.5784, 0.8151], ["O", 0.4885, 0.2115, 0.82], ["O", 0.9589, 0.441, 0.1409], ["O", 0.941, 0.7642, 0.6965], ["Dy", 0.301, 0.6879, 0.0845], ["Dy", 0.4516, 0.8988, 0.2736], ["O", 0.8166, 0.1816, 0.8512], ["O", 0.5288, 0.0536, 0.1764], ["Dy", 0.93, 0.0056, 0.0906], ["Si", 0.75, 0.9932, 0.4674], ["Si", 0.0301, 0.7511, 0.1118], ["Si", 0.8377, 0.6609, 0.7014], ["O", 0.3618, 0.7265, 0.2639], ["O", 0.1475, 0.883, 0.3861], ["O", 0.3009, 0.3308, 0.3917], ["O", 0.9685, 0.3784, 0.8597]]}, "structure_after_r2scan": {"lattice_angstrom": [[11.582, -0.039, -0.04], [-0.039, 11.249, 0.039], [-0.04, 0.039, 11.28]], "sites_fractional": [["Si", 0.6583, 0.0994, 0.1675], ["Dy", 0.0217, 0.2657, 0.1816], ["Si", 0.2859, 0.3941, 0.1064], ["O", 0.9794, 0.6886, 0.9967], ["Dy", 0.0259, 0.8744, 0.5497], ["O", 0.3993, 0.3506, 0.6701], ["Dy", 0.5012, 0.5851, 0.2985], ["Si", 0.1694, 0.0171, 0.3362], ["O", 0.6345, 0.3158, 0.6696], ["O", 0.1574, 0.5184, 0.4077], ["O", 0.8539, 0.6405, 0.3777], ["Si", 0.6021, 0.6848, 0.0737], ["O", 0.4093, 0.3314, 0.0799], ["O", 0.7553, 0.789, 0.7737], ["O", 0.6486, 0.9372, 0.3877], ["O", 0.9221, 0.2987, 0.6381], ["Si", 0.1859, 0.6593, 0.6839], ["O", 0.9619, 0.0326, 0.6522], ["Dy", 0.4395, 0.2315, 0.2671], ["Si", 0.2796, 0.4635, 0.3677], ["Dy", 0.2047, 0.035, 0.064], ["Dy", 0.6495, 0.2834, 0.4489], ["O", 0.25, 0.2822, 0.8562], ["O", 0.5313, 0.7583, 0.7353], ["Si", 0.3465, 0.1817, 0.8428], ["O", 0.1089, 0.6655, 0.1923], ["O", 0.35, 0.0997, 0.9602], ["Dy", 0.5752, 0.4204, 0.0513], ["Dy", 0.0518, 0.44, 0.5753], ["O", 0.1946, 0.9112, 0.6359], ["O", 0.3034, 0.4862, 0.2233], ["O", 0.2523, 0.4915, 0.0069], ["O", 0.5947, 0.7724, 0.9588], ["O", 0.7413, 0.6782, 0.5891], ["O", 0.1656, 0.7168, 0.8094], ["Si", 0.7481, 0.6002, 0.4652], ["O", 0.7509, 0.9927, 0.1767], ["Dy", 0.3205, 0.4687, 0.8258], ["O", 0.2939, 0.0338, 0.2654], ["Dy", 0.8054, 0.393, 0.7415], ["Si", 0.3925, 0.7471, 0.7754], ["O", 0.7845, 0.1408, 0.4634], ["O", 0.7173, 0.4633, 0.471], ["O", 0.8896, 0.9474, 0.9205], ["O", 0.8583, 0.1977, 0.095], ["Si", 0.5182, 0.3282, 0.7452], ["Dy", 0.0475, 0.2291, 0.8198], ["O", 0.6194, 0.9557, 0.8342], ["O", 0.1354, 0.2703, 0.6222], ["O", 0.6569, 0.1525, 0.026], ["O", 0.0585, 0.1418, 0.0073], ["Dy", 0.4935, 0.983, 0.9774], ["O", 0.3278, 0.694, 0.6564], ["O", 0.7413, 0.365, 0.9692], ["O", 0.5425, 0.4035, 0.2633], ["O", 0.7034, 0.9646, 0.5984], ["O", 0.3687, 0.8735, 0.0725], ["O", 0.1595, 0.1013, 0.4515], ["O", 0.3782, 0.6585, 0.884], ["O", 0.1209, 0.6939, 0.562], ["O", 0.8661, 0.922, 0.431], ["Dy", 0.804, 0.0104, 0.7628], ["O", 0.0717, 0.0612, 0.2371], ["O", 0.3092, 0.0974, 0.7264], ["Dy", 0.2734, 0.7323, 0.4403], ["Dy", 0.5881, 0.8152, 0.543], ["Dy", 0.9964, 0.5326, 0.3027], ["O", 0.7052, 0.5897, 0.0736], ["O", 0.3735, 0.5489, 0.4338], ["O", 0.9965, 0.3412, 0.3793], ["O", 0.1016, 0.8659, 0.0609], ["O", 0.185, 0.5156, 0.6961], ["O", 0.1607, 0.9821, 0.8593], ["Dy", 0.0278, 0.8318, 0.8634], ["Si", 0.7761, 0.2258, 0.982], ["Dy", 0.8832, 0.5179, 0.9858], ["Si", 0.2494, 0.9645, 0.7523], ["O", 0.6479, 0.2028, 0.2624], ["O", 0.5982, 0.7709, 0.1885], ["O", 0.5164, 0.4285, 0.8513], ["O", 0.4874, 0.5989, 0.0895], ["O", 0.6397, 0.6784, 0.4033], ["O", 0.9211, 0.8146, 0.1827], ["O", 0.3633, 0.8868, 0.8012], ["O", 0.2032, 0.2874, 0.1469], ["O", 0.4278, 0.8397, 0.4555], ["Dy", 0.304, 0.2154, 0.5488], ["Dy", 0.9847, 0.1785, 0.5107], ["Dy", 0.7665, 0.8128, 0.2871], ["Si", 0.633, 0.8138, 0.8262], ["O", 0.903, 0.5456, 0.6317], ["O", 0.4801, 0.1993, 0.4507], ["O", 0.8008, 0.5798, 0.8158], ["O", 0.4844, 0.2049, 0.8209], ["O", 0.9624, 0.4439, 0.1454], ["O", 0.9435, 0.7661, 0.696], ["Dy", 0.2974, 0.6843, 0.0812], ["Dy", 0.4439, 0.8956, 0.2652], ["O", 0.8202, 0.1869, 0.8517], ["O", 0.5237, 0.0478, 0.1638], ["Dy", 0.9268, 0.0058, 0.0931], ["Si", 0.7529, 0.0007, 0.4685], ["Si", 0.0281, 0.7532, 0.1161], ["Si", 0.8388, 0.6644, 0.702], ["O", 0.3562, 0.7215, 0.2612], ["O", 0.1496, 0.8801, 0.3814], ["O", 0.2959, 0.324, 0.3861], ["O", 0.9644, 0.3878, 0.8676]]}, "run_times": ["r²SCAN and HSE06 on the channel's crystal in our DFT code (8 atoms): 227 s on 16 vCPUs (AMD EPYC).", "melt, quench and vibrations of the glass with PET-MAD, 6 runs (108 atoms): 1,056 to 2,107 s each on 4 vCPUs (AMD EPYC, Intel Xeon).", "r²SCAN relaxation of the glass in our DFT code, 6 runs (108 atoms): 201 to 553 s each on 16 vCPUs (AMD EPYC, Intel Xeon).", "levels of the glass in our DFT code, once with HSE06 and twice with dielectric-dependent PBE0, 6 runs (108 atoms): 202 to 467 s each on 16 vCPUs (AMD EPYC, Intel Xeon).", "melt and quench of the insulator on the channel with PET-MAD, 10 runs (231 atoms): 1,111 to 1,419 s each on 16 vCPUs (AMD EPYC, Intel Xeon).", "r²SCAN relaxation of the stack in our DFT code, 10 runs (231 atoms): 155 to 488 s each on 16 vCPUs (AMD EPYC, Intel Xeon)."]}